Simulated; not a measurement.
{"formula": "LaCuGa11", "space_group": "C2/m", "property": "relaxed structure and formation energy", "method": {"name": "r²SCAN", "program": "dft", "known_error": "On alloys and other crystals with few anions or none in our tests, it missed measured formation enthalpies by 0.05 eV per atom and volumes by 1.5% on average. Its competing phases and elements may have used any of our builds. Put on one zero, their energies agreed within 0.13 meV per atom in nine of ten, but about one magnetic run in fifty ended in another state."}, "notes": ["DFT took every step of the relaxation. No distortion of lower symmetry was looked for, except any that an order of spins or orbitals brings, so the crystal may be unstable against one.", "The hull is built from a list of measured and predicted phases of these elements, in the same method. Most of those were relaxed by a learned potential and then loosely by DFT, which in a few left the potential's cell as it was.", "In our tests the cohesive energies of 22 transition metals missed by 0.4 eV per atom on average, and a compound carries its elements' errors in proportion.", "The states at the Fermi level are averaged over about 0.1 eV.", "A label such as Ga1 counts that element's sites, in the structure's order.", "The formation energy is relative to double hcp La, fcc Cu and α-Ga.", "Our list of phases has no other structure of this formula, so none was compared."], "caution": "Some of these results are doubtful; see the notes after them.", "structure": {"cell": {"a": 5.235, "b": 12.2, "c": 7.726, "beta": 105.99}, "sites": [["La", "2a", 0, 0, 0], ["Cu", "2d", 0, 0.5, 0.5], ["Ga", "2c", 0, 0, 0.5], ["Ga", "4e", 0.25, 0.25, 0], ["Ga", "8j", 0.1207, 0.3902, 0.2368], ["Ga", "8j", 0.2085, 0.1742, 0.3671]], "relaxed_in": "r²SCAN", "before_relaxation": {"source": "a calculated one from the Alexandria database", "space_group": "C2/m", "cell": {"a": 5.292, "b": 12.311, "c": 7.994, "beta": 108.83}, "sites": [["La", "2a", 0, 0, 0], ["Cu", "2d", 0, 0.5, 0.5], ["Ga", "2c", 0, 0, 0.5], ["Ga", "4e", 0.25, 0.25, 0], ["Ga", "8j", 0.1131, 0.3907, 0.2313], ["Ga", "8j", 0.2, 0.1754, 0.3626]]}}, "values": {"formation_energy_eV_per_atom": -0.119, "energy_above_hull_meV_per_atom": 148, "cohesive_energy_eV_per_atom": 3.12, "band_gap_eV": 0.0, "states_at_fermi_level_per_eV_per_atom": 0.39, "unenhanced_sommerfeld_coefficient_mJ_per_K2_per_mol_of_atoms": 0.92, "density_g_per_cm3": 6.79, "volume_Å3_per_atom": 18.25, "magnetic_order": "none", "dimensions_of_bonding": 3, "is_polar": false, "nearest_neighbours_Å": {"Cu–Ga": 2.62, "Ga–Ga": 2.62, "La–Ga": 3.32}, "neighbours": {"La": "16 Ga at 3.32 to 3.52 Å", "Cu": "10 Ga (2 at 2.62 and 8 at 2.65 Å)", "Ga1": "2 Cu at 2.62 Å and 8 Ga (4 at 2.72 and 4 at 2.77 Å)", "Ga2": "10 Ga at 2.62 to 3.30 Å and 2 La at 3.32 Å [distorted icosahedron]", "Ga3": "1 Cu at 2.65 Å, 8 Ga at 2.68 to 3.06 Å and 2 La at 3.33 and 3.52 Å", "Ga4": "1 Cu at 2.65 Å, 12 Ga at 2.71 to 3.38 Å and 1 La at 3.47 Å"}, "lowest_mixture_of_other_formulas": [{"formula": "LaCuGa6", "space_group": "P4/mmm", "share_of_atoms": 0.615, "formation_energy_eV_per_atom": -0.433, "structure_is_from": "Alexandria"}, {"formula": "Ga", "share_of_atoms": 0.385}], "energy_above_that_mixture_meV_per_atom": 148}, "notes_on_the_results": {"notes": ["Started from a learned potential's guess instead, DFT relaxes the crystal into another form, which isn't clearly lower.", "No moments survive from a start with parallel spins."]}, "run_times": {"relaxation_and_ground_state": ["The learned potential PET-MAD, first guess at the structure, which DFT may not use (13 atoms): 14 s on 4 vCPUs (AMD EPYC).", "r²SCAN single point, 4 runs (13 atoms): from 19 s (120 k-points, light settings) to 35 s (160 k-points, light settings) on 4 vCPUs (Intel Xeon), summing to 1.8 min.", "r²SCAN single point, 4 runs (13 atoms): from 10 s (375 k-points) to 24 s (360 k-points) on 16 vCPUs, summing to 67 s.", "r²SCAN relaxation, 5 runs (13 atoms): from 14 s (80 k-points, 7 steps) to 99 s (375 k-points, 8 steps) on 16 vCPUs, summing to 3.6 min.", "r²SCAN single point with band energies (13 atoms, 192 k-points, bands at 330 k-points): 37 s on 16 vCPUs (Intel Xeon).", "Together these used 93 vCPU-minutes."]}}